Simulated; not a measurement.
{"formula": "AgCuHgSiS4", "space_group": "I-4", "property": "point defect", "of": {"defect": "F on S's site"}, "method": {"name": "DD-RSH-CAM supercell at one k-point, with the atoms held where r²SCAN left them after a search in PBEsol, and corrected for its size", "program": "VASP 6.6.1, with our DFT code for the band gap and the permittivities, and pydefect 0.10.1 for the correction", "known_error": "Seventeen donors' levels were 0.19 eV from measured ones on average, but the six deeper than 0.1 eV were 0.4 off and the worst 1.7."}, "notes": ["Charges from +1 to −1 were calculated, in a supercell of 48 atoms whose images lie 10.3 Å apart. There, at one mean-value k-point, away from Γ, VASP relaxed ten defect structures with PBEsol, and then, with r²SCAN, the best at each charge that the defect held. A relaxation stops, often at its first step in the second functional, once it is predicted to gain under 4 meV more in the first or 8 meV in the second, and that gain is counted. One that runs out of steps may have up to 50 meV left. The size correction (after Kumagai and Oba) uses a static permittivity of 10.4 to 15.5 by axis.", "Only the nearest neighbours are listed, so longer bonds may be left out.", "The remaining notes are on the crystal's structure and ground state.", "r²SCAN puts Cu's and Ag's filled d levels too high, so such a compound's gap is typically 0.6 to 1.1 eV too narrow, and can close."], "caution": "Some of these results are doubtful; see the notes after them.", "structure": {"cell": {"a": 5.574, "c": 10.657}, "sites": [["Ag", "2a", 0, 0, 0], ["Cu", "2b", 0, 0, 0.5], ["Hg", "2c", 0, 0.5, 0.25], ["Si", "2d", 0, 0.5, 0.75], ["S", "8g", 0.197, 0.2662, 0.6277]], "relaxed_in": "r²SCAN", "starting_structure": "a calculated one from the Open Quantum Materials Database"}, "values": {"host_band_gap_eV": 1.9, "stable_charges": [1, -1], "transition_levels": [{"charges": "+1/-1", "above_valence_band_eV": 1.56, "below_conduction_band_eV": 0.34}]}, "ground_state": {"method": "r²SCAN", "program": "our DFT code", "energy_above_hull_meV_per_atom": 7, "magnetic_order": "none"}, "notes_on_the_results": {"notes": ["VASP then ran DD-RSH-CAM on three of the defect's structures and on the perfect cell, with the atoms held. Those are the states that were stable in r²SCAN or might become so, and the hybrid hasn't tested any other charge. The valence-band top is the perfect cell's highest level, moved by r²SCAN's step from its k-point to the true top, and the gap of 1.9 eV is DD-RSH-CAM's by our DFT code. These values leave out spin–orbit coupling, which narrows the ground state's gap by 0.03 eV. DD-RSH-CAM's share of exact exchange falls from 100% at short range to 12% at long range, which is the inverse of the crystal's electronic permittivity, and is half way between at 0.4 Å. In our tests DD-RSH-CAM gives Cu₂O its measured gap, but makes those of CuCl, CuBr and CuI 0.5 to 0.8 eV too wide.", "As the Fermi level rises through the gap, the defect's charge goes from +1 to −1. (+1/−1) lies 1.56 eV above the valence-band top and 0.34 eV below the conduction-band bottom. It takes more than one electron at once (negative U), and there the charge 0 lies 0.31 eV higher.", "Counting from the valence-band top, the study from r²SCAN's energies, in HSE06's gap of 1.5 eV, has (+1/−1) at 1.16 eV. That puts (+1/−1) 0.30 eV below HSE06's conduction-band bottom.", "At a charge of +1, it has 1 Si at 1.61 Å, where S had 1 Si at 2.15 Å, 1 Cu at 2.29 Å, 1 Ag at 2.53 Å and 1 Hg at 2.60 Å (of which 1 Ag is now 3.38 Å away, 1 Cu is now 3.31 Å away and 1 Hg is now 3.38 Å away), and lies 0.6 Å off the site. At a charge of −1, it has 1 Si at 1.61 Å and 1 Hg at 2.61 Å, where S had 1 Si at 2.15 Å, 1 Cu at 2.29 Å, 1 Ag at 2.53 Å and 1 Hg at 2.60 Å (of which 1 Ag is now 3.22 Å away and 1 Cu is now 3.03 Å away), and lies 1.0 Å off the site, and one Hg atom has moved 1.4 Å towards the defect's site.", "At a charge of −1, DD-RSH-CAM leaves a force of 0.9 eV/Å, net of any in the perfect cell, on an atom, so that state might gain up to some tenths of an eV by relaxing."]}, "run_times": {"this_property": ["Our DFT code, r²SCAN DFPT permittivity and Born charges with their ground state (8 atoms, 245 k-points, 980-point k-mesh for the density and further k-points of its own for the field's response): 59 s on 16 vCPUs (AMD EPYC).", "Our DFT code, RPA@r²SCAN dielectric matrix at one q-point with its ground state (8 atoms, 4 k-points, 691 empty bands, 150 eV screening cutoff): 12 s on 16 vCPUs (AMD EPYC).", "Our DFT code, DD-RSH-CAM single point (8 atoms, 5×5×5 k-mesh): 63 s on 16 vCPUs (AMD EPYC).", "Our DFT code, DD-RSH-CAM's screened stand-in single point with band energies (8 atoms, 5×5×5 k-mesh, bands at 2 k-points): 1.7 min on 16 vCPUs (AMD EPYC).", "Our DFT code, r²SCAN single point (8 atoms, 4×4×4 k-mesh): 6 s on 4 vCPUs (AMD EPYC).", "Our DFT code, HSE06 single point with band energies (8 atoms, 5×5×5 k-mesh, bands at 2 k-points): 60 s on 16 vCPUs (AMD EPYC).", "Our DFT code, r²SCAN single point with band energies (8 atoms, 128 k-points, bands at 4 k-points): 11 s on 4 vCPUs (AMD EPYC).", "Our DFT code, r²SCAN DFPT Γ-point phonons, permittivity and Born charges with their ground state (8 atoms, 245 k-points, 980-point k-mesh for the density and further k-points of its own for the field's response): 62 s on 16 vCPUs (AMD EPYC).", "pydefect, finite-size charge corrections, 11 runs: 2 to 3 s each on 4 vCPUs, summing to 24 s.", "Its runs, timed or not, include those on the perfect crystal, and the semilocal search for the defect's structures."]}}